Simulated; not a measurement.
{"series": "Reduction of Mo(VI) with 2 × L, at a net charge of −1, to Mo(V), with a proton for each electron", "what_changes": "the ligand L", "about": "These values are gathered from the members' own records, and the series may have further members that aren't given here. A pair of members is compared in the methods that have both. The methods disagree on it if two put it in opposite orders, each by more than any stated margin, and it's otherwise too close to tell if one is within that margin. Signs are counted likewise. A percentage is null where the mean size is within the margin. Agreement between methods doesn't show that they're right.", "quantities": [{"quantity": "standard potential against the hydrogen electrode, in V, with 12 outer waters", "methods_and_checks": ["Single points in def2-TZVPD and SMD water, with any CCSD(T) in a local approximation (DLPNO) and near its basis limit, on B3LYP-D4's structures and vibrations of the lowest forms that a learned potential proposed, at 25 °C. Any CCSD(T) has ωB97M-V's outer waters. All methods share their arrangements, which scatter by about 6 kJ/mol a solute, so small differences between members may be chance. Against 76 potentials that were measured, or follow from measured constants, ωB97M-V's values with 12 outer waters were 0.20 V off on average (34% of their mean size), with a mean error of +0.12. The other methods' average misses were: PBE0-D3(BJ) 0.19, r²SCAN-D4 0.31, CCSD(T) 0.08 (on 12). Between like-charged cases that differ only in the ion or the ligand, the 104 changes were off by 35% of their measured mean size, and 96% of the 83 of 0.2 V or more had the right sign. Within one oxidation state, the 46 changes were off by 14% of their measured mean size, and 100% of the 35 of 0.2 V or more had the right sign. The check of ωB97M-V, whose marks were 0.3 V, 50% and 85%, was passed."], "members": [{"member": "chloride", "note": "[MoO₂Cl₂(OH)(H₂O)]⁻ + H⁺ + e⁻ ⇌ [MoOCl₂(OH)₂(H₂O)]⁻.", "ωB97M-V": 0.54, "PBE0-D3(BJ)": 0.36, "r²SCAN-D4": 0.01}, {"member": "fluoride", "note": "[MoO₂F₂(OH)(H₂O)]⁻ + H⁺ + e⁻ ⇌ [MoOF₂(OH)₂]⁻ + H₂O.", "ωB97M-V": 0.37, "PBE0-D3(BJ)": 0.38, "r²SCAN-D4": -0.07}], "agreement": {"margin": 0.05, "all methods": {"on_each_member's_sign": {"agree": 0, "disagree": 1, "too_close_to_tell": 1}, "on_each_pair's_order": {"agree": 0, "disagree": 0, "too_close_to_tell": 1}}, "PBE0-D3(BJ) against ωB97M-V": {"on_each_member's_sign": {"agree": 2, "disagree": 0}, "on_each_pair's_order": {"agree": 0, "disagree": 0, "too_close_to_tell": 1}, "mean_difference": -0.085, "mean_absolute_difference_as_percent_of_the_mean_size": 20.9, "mean_absolute_difference_in_changes_between_members_as_percent_of_their_mean_size": 111.8}, "r²SCAN-D4 against ωB97M-V": {"on_each_member's_sign": {"agree": 0, "disagree": 1, "too_close_to_tell": 1}, "on_each_pair's_order": {"agree": 1, "disagree": 0}, "mean_difference": -0.485, "mean_absolute_difference_as_percent_of_the_mean_size": 106.6, "mean_absolute_difference_in_changes_between_members_as_percent_of_their_mean_size": 52.9}}}, {"quantity": "standard potential against the hydrogen electrode, in V, with no outer waters", "methods_and_checks": ["Single points in def2-TZVPD and SMD water, with any CCSD(T) in a local approximation (DLPNO) and near its basis limit, on B3LYP-D4's structures and vibrations of the lowest forms that a learned potential proposed, at 25 °C. Each species' form was chosen by ωB97M-V, allowing for outer waters, and so needn't be its lowest without them, or in another method. Against 76 potentials that were measured, or follow from measured constants, ωB97M-V's values with no outer waters were 0.47 V off on average (83% of their mean size), with a mean error of +0.43. The other methods' average misses were: PBE0-D3(BJ) 0.36, r²SCAN-D4 0.27, LC-ωPBE-D3(BJ) 0.44, CCSD(T) 0.29 (on 12). Between like-charged cases that differ only in the ion or the ligand, the 104 changes were off by 29% of their measured mean size, and 99% of the 83 of 0.2 V or more had the right sign. Within one oxidation state, the 46 changes were off by 18% of their measured mean size, and 100% of the 35 of 0.2 V or more had the right sign. The check of ωB97M-V, whose marks were 0.3 V, 50% and 85%, was missed."], "members": [{"member": "chloride", "note": "[MoO₂Cl₂(OH)(H₂O)]⁻ + H⁺ + e⁻ ⇌ [MoOCl₂(OH)₂(H₂O)]⁻.", "ωB97M-V": 0.49, "PBE0-D3(BJ)": 0.37, "r²SCAN-D4": 0.03, "LC-ωPBE-D3(BJ)": 0.57}, {"member": "fluoride", "note": "[MoO₂F₂(OH)]⁻ + H⁺ + e⁻ ⇌ [MoOF₂(OH)₂]⁻.", "ωB97M-V": 0.35, "PBE0-D3(BJ)": 0.21, "r²SCAN-D4": -0.15, "LC-ωPBE-D3(BJ)": 0.42}], "agreement": {"margin": 0.05, "all methods": {"on_each_member's_sign": {"agree": 0, "disagree": 1, "too_close_to_tell": 1}, "on_each_pair's_order": {"agree": 1, "disagree": 0}}, "PBE0-D3(BJ) against ωB97M-V": {"on_each_member's_sign": {"agree": 2, "disagree": 0}, "on_each_pair's_order": {"agree": 1, "disagree": 0}, "mean_difference": -0.13, "mean_absolute_difference_as_percent_of_the_mean_size": 31.0, "mean_absolute_difference_in_changes_between_members_as_percent_of_their_mean_size": 14.3}, "r²SCAN-D4 against ωB97M-V": {"on_each_member's_sign": {"agree": 0, "disagree": 1, "too_close_to_tell": 1}, "on_each_pair's_order": {"agree": 1, "disagree": 0}, "mean_difference": -0.48, "mean_absolute_difference_as_percent_of_the_mean_size": 114.3, "mean_absolute_difference_in_changes_between_members_as_percent_of_their_mean_size": 28.6}, "LC-ωPBE-D3(BJ) against ωB97M-V": {"on_each_member's_sign": {"agree": 2, "disagree": 0}, "on_each_pair's_order": {"agree": 1, "disagree": 0}, "mean_difference": 0.075, "mean_absolute_difference_as_percent_of_the_mean_size": 17.9, "mean_absolute_difference_in_changes_between_members_as_percent_of_their_mean_size": 7.1}}}]}